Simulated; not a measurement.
{"material": "amorphous Cu₅₁La₄₉", "nominal_atomic_percent": {"Cu": 51.0, "La": 49.0}, "how_its_cells_were_made": "The learned potential PET-MAD-S 1.6 cooled 6 melts of about 100 atoms (starting temperature 1300 to 1500 K) at 10 to 11 K/ps, with its pressure corrected to DFT's, to 45% of their starting temperature, and then to 300 K in a few ps. VASP, in r²SCAN at one k-point, without spin, then relaxed each glass's atoms and volume at 0 K. So fast a quench leaves more disorder than a real glass has, and the composition may really crystallise or unmix.", "cell": "Number 4 of 6. One cell's values scatter about the glass's.", "atoms_in_the_cell": {"Cu": 51, "La": 49}, "structure": {"method": "A learned potential's quench, relaxed in r²SCAN by VASP.", "cubic_cell_side_angstrom": 13.46, "positions_angstrom": {"Cu": [[1.99, 11.32, 11.22], [10.6, 2.6, 12.95], [7.75, 9.88, 9.95], [9.16, 0.74, 0.3], [7.62, 6.9, 5.64], [8.01, 5.82, 12.77], [8.36, 6.27, 3.35], [9.85, 9.05, 10.95], [6.79, 3.86, 11.7], [0.54, 11.6, 4.7], [3.3, 8.97, 2.79], [8.16, 8.35, 7.6], [10.72, 4.99, 9.49], [8.43, 1.78, 11.63], [11.76, 8.25, 6.67], [1.27, 3.27, 3.02], [1.82, 11.05, 2.6], [5.59, 4.12, 0.62], [11.98, 10.39, 5.5], [1.45, 2.81, 0.56], [0.66, 2.31, 7.44], [5.77, 8.59, 9.84], [3.55, 3.6, 12.97], [13.02, 2.65, 12.39], [0.49, 5.57, 3.64], [4.82, 3.82, 7.38], [4.8, 8.51, 0.73], [3.59, 7.37, 4.74], [10.18, 4.49, 3.29], [1.72, 3.02, 11.46], [11.71, 12.54, 9.77], [10.54, 7.74, 8.99], [2.11, 7.42, 7.01], [9.59, 6.4, 1.24], [6.96, 4.97, 7.14], [11.73, 7.82, 0.82], [9.59, 8.78, 1.99], [10.63, 2.3, 7.18], [5.59, 4.89, 9.42], [13.27, 6.06, 6.08], [13.12, 4.26, 10.51], [9.26, 4.12, 11.44], [6.59, 11.37, 4.36], [11.57, 12.31, 4.1], [1.05, 11.73, 0.15], [10.47, 9.75, 13.28], [6.6, 6.29, 1.35], [0.32, 7.22, 1.83], [12.5, 4.01, 8.02], [9.65, 0.13, 8.59], [3.05, 2.07, 7.77]], "La": [[12.41, 4.32, 1.33], [6.25, 0.91, 13.31], [0.76, 0.61, 10.0], [2.28, 4.63, 8.99], [10.26, 10.52, 8.18], [11.1, 2.15, 10.06], [5.12, 10.88, 11.66], [0.85, 8.51, 4.56], [6.16, 8.42, 3.41], [12.54, 3.26, 5.1], [3.23, 5.96, 2.07], [4.56, 2.3, 10.41], [5.92, 4.72, 4.2], [8.34, 3.67, 1.12], [7.96, 2.91, 8.91], [11.01, 6.47, 11.97], [4.95, 6.28, 12.04], [3.87, 2.32, 2.3], [7.68, 8.67, 13.2], [2.31, 0.6, 5.42], [4.6, 11.57, 1.64], [10.02, 5.77, 6.77], [6.47, 10.77, 7.34], [0.59, 10.33, 7.74], [13.22, 6.86, 8.85], [6.9, 13.06, 9.78], [8.58, 3.16, 5.23], [10.56, 1.22, 2.79], [6.71, 0.59, 3.39], [3.54, 10.76, 5.18], [7.95, 6.59, 9.88], [1.23, 5.73, 12.61], [3.21, 12.46, 8.59], [9.2, 9.58, 4.91], [8.62, 11.72, 1.89], [2.47, 4.53, 5.52], [9.09, 13.16, 5.79], [5.07, 7.17, 7.24], [1.94, 9.06, 0.18], [2.8, 0.35, 12.7], [12.04, 13.38, 13.01], [5.63, 1.13, 6.55], [2.92, 8.77, 9.76], [12.27, 10.46, 2.01], [11.26, 7.1, 3.77], [9.23, 11.96, 11.63], [12.73, 10.12, 11.26], [12.44, 13.34, 6.75], [0.61, 0.32, 2.43]]}}, "density": {"method": "The volume that VASP's r²SCAN gave after the learned potential's quench.", "known_error": "Against 31 measured amorphous metals it was 3% high on average, and its root-mean-square error in a change was 9%.", "g_per_cm3": 6.84}, "resistivity": {"method": "Calculated by the Kubo–Greenwood formula, in r²SCAN without spin, by our plane-wave PAW DFT code, at 500 eV on a shifted 3×3×3 mesh. The formula's delta function is broadened to a half-width of 0.1 eV at 1/e of its height. The conductivity is averaged over the axes. The structure is VASP's relaxed one, with no thermal motion, so the temperature enters only by the Fermi function. Spin–orbit coupling, localisation beyond the cell, and a real sample's impurities, voids and surfaces are left out.", "known_error": "It narrowly missed our bar on 93 measured amorphous metals with under 40% of Mn, Fe and Co. It was about 10% low on average, and the root-mean-square error of the logarithm was 26% (32% among films), against 53% for one constant. By a split made afterwards, the 71 that are based on transition metals give 21% against 28%, with 83% of clearly different pairs in the right order, where our bar is 85%. All ten that measure over 300 µΩ cm came out at 0.4 to 0.7 of that. Only one of the 93 held nitrogen, and none was a boride or phosphide of an early transition metal.", "at_300_k_microohm_cm": 133.0, "at_other_broadenings_microohm_cm": {"0.05 eV": 136.0, "0.2 eV": 135.0, "0.4 eV": 138.0}, "notes_on_the_results": {"cautions": ["Among the checked alloys that were calculated at 100 to 200 µΩ cm, one constant did as well as this method (22%), so a small difference from another such alloy may not be real."]}}, "density_of_states": {"method": "Our sums over the same levels, in r²SCAN without spin, by our plane-wave PAW DFT code, each broadened by exp(−x²/s²) with s = 0.15 eV, and counting both spins.", "known_error": "It wasn't checked against measurements. A measured Sommerfeld coefficient is larger than the bare one, by the electrons' coupling to vibrations and spins.", "at_the_fermi_level_per_ev_and_atom": 0.91}, "run_times": ["r²SCAN ground state and Kubo–Greenwood sums in our DFT code (100 atoms): 697 s on 16 vCPUs (AMD EPYC)."]}